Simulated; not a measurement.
{"formula": "PtP2", "space_group": "Pa-3", "property": "Seebeck coefficient against doping and temperature", "of": {"carriers": "holes"}, "method": {"name": "Boltzmann equation at a constant relaxation time, on HSE06's bands with spin–orbit coupling, as our own script fitted them to its levels and r²SCAN's", "program": "The DFT code and BoltzTraP2 26.3.1", "known_error": "In our only tests with gaps over 1 eV in r²SCAN, on three oxides and TiCoSb, whose gaps reach 2.2 eV, it fell short of all 14 measured coefficients, typically by a third."}, "notes": ["BoltzTraP2 interpolated the bands from 324 k-points that symmetry leaves distinct, and misses further points near the edges by about 1 meV.", "Each mass is that of one parabolic band with as many holes and the same conductivity or Seebeck coefficient.", "While one sign of carrier conducts, the coefficient depends on how the relaxation time changes with energy, and not on its length. The second set of values has scattering in proportion to the density of states, which in doped crystals missed measurements by more, nearly always falling short, and sometimes had the wrong sign.", "The highest power factor is sought among the dopings of 10¹⁷ to 10²¹ per cm³ that give the coefficient the carriers' own sign, and leave the Fermi level within 0.5 eV of the gap.", "Doping only moves the Fermi level in the static crystal's bands, which is crude at 10²¹ per cm³. Phonon drag and polarons are left out, and whether the crystal can be so doped or so heated isn't calculated.", "The remaining notes are on the crystal's structure and ground state.", "The gap in r²SCAN is typically 20 to 30% too narrow, by our tests."], "caution": "Some of these results are doubtful; see the notes after them.", "values": {"net_doping_per_cm3": [1e+18, 1e+19, 1e+20, 1e+21], "seebeck_coefficient_microvolt_per_K": {"300 K": [533, 336, 153, 42], "600 K": [624, 426, 234, 79], "900 K": [677, 479, 284, 113]}, "seebeck_coefficient_with_scattering_by_density_of_states_microvolt_per_K": {"300 K": [482, 287, 112, 18], "600 K": [570, 372, 182, 37], "900 K": [620, 422, 228, 58]}, "conductivity_over_relaxation_time_1e18_per_ohm_m_s": {"300 K": [0.12, 1.2, 12, 97], "600 K": [0.11, 1.1, 11, 91], "900 K": [0.1, 1.0, 9.9, 84]}, "undoped_seebeck_coefficient_microvolt_per_K": {"900 K": 648}, "undoped_seebeck_coefficient_with_scattering_by_density_of_states_microvolt_per_K": {"900 K": 588}, "undoped_conductivity_over_relaxation_time_1e18_per_ohm_m_s": {"900 K": 0.00075}, "undoped_carriers_of_each_sign_per_cm3": {"900 K": 6000000000000000.0}, "fermi_level_below_the_valence_band_top_eV": {"300 K": [-0.1, -0.03, 0.04, 0.24], "600 K": [-0.25, -0.13, 0.0, 0.22], "900 K": [-0.42, -0.25, -0.06, 0.2]}, "conductivity_mass_in_electron_masses": {"300 K": [0.24, 0.24, 0.24, 0.29], "600 K": [0.25, 0.26, 0.26, 0.31], "900 K": [0.28, 0.28, 0.29, 0.34]}, "seebeck_mass_in_electron_masses": {"300 K": [1.4, 1.4, 1.4, 1.4], "600 K": [1.4, 1.4, 1.4, 1.4], "900 K": [1.4, 1.4, 1.4, 1.4]}, "highest_power_factor_over_relaxation_time_1e10_W_per_m_K2_s": {"300 K": 28, "600 K": 72, "900 K": 120}, "doping_at_that_power_factor_per_cm3": {"300 K": 1e+20, "600 K": 3e+20, "900 K": 5e+20}, "seebeck_coefficient_at_that_power_factor_microvolt_per_K": {"300 K": 138, "600 K": 146, "900 K": 156}, "gap_of_these_bands_eV": 1.69}, "structure": {"cell": {"a": 5.725}, "sites": [["Pt", "4a", 0, 0, 0], ["P", "8c", 0.39, 0.39, 0.39]], "relaxed_in": "r²SCAN", "starting_structure": "a measured one from the Crystallography Open Database"}, "ground_state": {"method": "r²SCAN", "program": "dft", "energy_above_hull_meV_per_atom": 0, "magnetic_order": "none"}, "notes_on_the_results": {"notes": ["The bands are r²SCAN's, corrected by a fit to HSE06's own levels at 34 k-points. Near the edges the fit misses a point that is left out of it by about 6 meV, on average.", "The bands have a gap of 1.69 eV, against a gap of 1.32 eV in r²SCAN with spin–orbit coupling.", "Within 0.3 eV of their top, the valence bands have maxima at a point near k = (0.39, 0, 0.38) (12 valleys). Here k is in the reciprocal axes of the conventional cell. Valleys with a barrier of under 15 meV between them count as one.", "The undoped values hang on the gap, and the coefficient above all on the assumption that electrons and holes have the same relaxation time. At 900 K they hold only for a perfect crystal, since a real one's defects can outnumber so few carriers. At 900 K the coefficient can be tens of μV/K off, since the sums count no state over 18 kT from the Fermi level. At 300 and 600 K the gap is too wide for the sums to give them.", "The remaining notes are on the crystal's structure and ground state.", "Learned potentials relaxed some other structures of this formula and put them higher, and DFT didn't calculate them, so one may still be lower."]}, "run_times": {"this_property": ["r²SCAN+SOC single point with band energies, 7 runs (12 atoms, 54 k-points): from 8 s (bands at 10 k-points) to 26 s (bands at 125 k-points) on 16 vCPUs (AMD EPYC), summing to 1.8 min.", "r²SCAN+SOC single point with band energies, 2 runs (12 atoms, 54 k-points): 10 s (bands at 4 k-points) and 11 s (bands at 3 k-points) on 4 vCPUs (AMD EPYC).", "Gaussian-process model of a hybrid's correction to the bands, 3 runs: 2 s each on 4 vCPUs, summing to 6 s.", "HSE06+SOC single point with band energies, 2 runs (12 atoms, 3×3×3 k-mesh, light settings): 51 s (bands at 12 k-points) and 65 s (bands at 18 k-points) on 16 vCPUs (AMD EPYC).", "BoltzTraP2, band interpolation and Boltzmann transport (12 atoms, 9 bands, 324 irreducible k-points): 10 s on 4 vCPUs (Intel Xeon).", "BoltzTraP2, band interpolation and search for valleys (12 atoms, 9 bands, 324 irreducible k-points): 9 s on 4 vCPUs (Intel Xeon).", "Together these used 62 vCPU-minutes."]}}